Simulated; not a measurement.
{"series": "Responses to fields and strains: Al0.67Sc0.33N with 4 X on cation sites and 4 C on anion sites, in a cell of 48 formula units, stress-free", "what_changes": "the element X", "about": "These values are gathered from the members' own records, and the series may have further members that aren't given here. A pair of members is compared in the methods that have both. The methods disagree on it if two put it in opposite orders, each by more than any stated margin, and it's otherwise too close to tell if one is within that margin. Signs are counted likewise. A percentage is null where the mean size is within the margin. Agreement between methods doesn't show that they're right.", "quantities": [{"quantity": "the wurtzite phase's static permittivity along c", "methods_and_checks": ["DFT, for one domain at 0 K, from structures that the learned potential PET-MAD proposed. Each functional has its own relaxations. Against measurements, the static permittivity of stress-free cells in r²SCAN+rVV10 had errors of −35 to +15% (9 values) in AlN and its alloys."], "members": [{"member": "Si", "r²SCAN+rVV10": 14.56, "r²SCAN": 14.53, "PBEsol": 15.78, "LDA": 15.61, "HSE06": 14.35}, {"member": "Ti", "r²SCAN+rVV10": 15.61, "r²SCAN": 15.54, "PBEsol": 17.05, "LDA": 16.95, "HSE06": 15.42}, {"member": "Hf", "r²SCAN+rVV10": 16.46, "r²SCAN": 16.39, "PBEsol": 18.17, "LDA": 18.16, "HSE06": 16.28}], "agreement": {"margin": 0.05, "all methods": {"on_each_member's_sign": {"agree": 3, "disagree": 0}, "on_each_pair's_order": {"agree": 3, "disagree": 0}}, "r²SCAN against r²SCAN+rVV10": {"on_each_member's_sign": {"agree": 3, "disagree": 0}, "on_each_pair's_order": {"agree": 3, "disagree": 0}, "mean_difference": -0.0567, "mean_absolute_difference_as_percent_of_the_mean_size": 0.4, "mean_absolute_difference_in_changes_between_members_as_percent_of_their_mean_size": 2.1}, "PBEsol against r²SCAN+rVV10": {"on_each_member's_sign": {"agree": 3, "disagree": 0}, "on_each_pair's_order": {"agree": 3, "disagree": 0}, "mean_difference": 1.46, "mean_absolute_difference_as_percent_of_the_mean_size": 9.4, "mean_absolute_difference_in_changes_between_members_as_percent_of_their_mean_size": 25.8}, "LDA against r²SCAN+rVV10": {"on_each_member's_sign": {"agree": 3, "disagree": 0}, "on_each_pair's_order": {"agree": 3, "disagree": 0}, "mean_difference": 1.36, "mean_absolute_difference_as_percent_of_the_mean_size": 8.8, "mean_absolute_difference_in_changes_between_members_as_percent_of_their_mean_size": 34.2}, "HSE06 against r²SCAN+rVV10": {"on_each_member's_sign": {"agree": 3, "disagree": 0}, "on_each_pair's_order": {"agree": 3, "disagree": 0}, "mean_difference": -0.193, "mean_absolute_difference_as_percent_of_the_mean_size": 1.2, "mean_absolute_difference_in_changes_between_members_as_percent_of_their_mean_size": 1.6}}}, {"quantity": "the wurtzite phase's e33, in C/m²", "methods_and_checks": ["DFT, for one domain at 0 K, from structures that the learned potential PET-MAD proposed. Each functional has its own relaxations. Against measurements, the constants e of stress-free cells in r²SCAN+rVV10 had errors of −13 to +24% (14 values) in AlN and its alloys."], "members": [{"member": "Si", "r²SCAN+rVV10": 2.78, "r²SCAN": 2.69, "PBEsol": 2.97, "LDA": 3.11, "HSE06": 2.8}, {"member": "Ti", "r²SCAN+rVV10": 2.9, "r²SCAN": 2.79, "PBEsol": 3.17, "LDA": 3.37, "HSE06": 2.91}, {"member": "Hf", "r²SCAN+rVV10": 3.04, "r²SCAN": 2.92, "PBEsol": 3.36, "LDA": 3.56, "HSE06": 3.07}], "agreement": {"margin": 0.015, "all methods": {"on_each_member's_sign": {"agree": 3, "disagree": 0}, "on_each_pair's_order": {"agree": 3, "disagree": 0}}, "r²SCAN against r²SCAN+rVV10": {"on_each_member's_sign": {"agree": 3, "disagree": 0}, "on_each_pair's_order": {"agree": 3, "disagree": 0}, "mean_difference": -0.107, "mean_absolute_difference_as_percent_of_the_mean_size": 3.7, "mean_absolute_difference_in_changes_between_members_as_percent_of_their_mean_size": 11.5}, "PBEsol against r²SCAN+rVV10": {"on_each_member's_sign": {"agree": 3, "disagree": 0}, "on_each_pair's_order": {"agree": 3, "disagree": 0}, "mean_difference": 0.26, "mean_absolute_difference_as_percent_of_the_mean_size": 8.9, "mean_absolute_difference_in_changes_between_members_as_percent_of_their_mean_size": 50.0}, "LDA against r²SCAN+rVV10": {"on_each_member's_sign": {"agree": 3, "disagree": 0}, "on_each_pair's_order": {"agree": 3, "disagree": 0}, "mean_difference": 0.44, "mean_absolute_difference_as_percent_of_the_mean_size": 15.1, "mean_absolute_difference_in_changes_between_members_as_percent_of_their_mean_size": 73.1}, "HSE06 against r²SCAN+rVV10": {"on_each_member's_sign": {"agree": 3, "disagree": 0}, "on_each_pair's_order": {"agree": 3, "disagree": 0}, "mean_difference": 0.02, "mean_absolute_difference_as_percent_of_the_mean_size": 0.7, "mean_absolute_difference_in_changes_between_members_as_percent_of_their_mean_size": 7.7}}}, {"quantity": "the wurtzite phase's d33 with its plane clamped, in pm/V", "methods_and_checks": ["DFT, for one domain at 0 K, from structures that the learned potential PET-MAD proposed. Each functional has its own relaxations. Against measurements, the constants d of stress-free cells in r²SCAN+rVV10 had errors of −22 to +28% (9 values) in AlN and its alloys."], "members": [{"member": "Si", "r²SCAN+rVV10": 13.1, "r²SCAN": 12.59, "PBEsol": 15.78, "LDA": 15.99, "HSE06": 13.36}, {"member": "Ti", "r²SCAN+rVV10": 15.73, "r²SCAN": 14.8, "PBEsol": 20.11, "LDA": 21.28, "HSE06": 15.87}, {"member": "Hf", "r²SCAN+rVV10": 16.69, "r²SCAN": 15.75, "PBEsol": 21.41, "LDA": 22.24, "HSE06": 17.05}], "agreement": {"margin": 0.05, "all methods": {"on_each_member's_sign": {"agree": 3, "disagree": 0}, "on_each_pair's_order": {"agree": 3, "disagree": 0}}, "r²SCAN against r²SCAN+rVV10": {"on_each_member's_sign": {"agree": 3, "disagree": 0}, "on_each_pair's_order": {"agree": 3, "disagree": 0}, "mean_difference": -0.793, "mean_absolute_difference_as_percent_of_the_mean_size": 5.2, "mean_absolute_difference_in_changes_between_members_as_percent_of_their_mean_size": 12.0}, "PBEsol against r²SCAN+rVV10": {"on_each_member's_sign": {"agree": 3, "disagree": 0}, "on_each_pair's_order": {"agree": 3, "disagree": 0}, "mean_difference": 3.93, "mean_absolute_difference_as_percent_of_the_mean_size": 25.9, "mean_absolute_difference_in_changes_between_members_as_percent_of_their_mean_size": 56.8}, "LDA against r²SCAN+rVV10": {"on_each_member's_sign": {"agree": 3, "disagree": 0}, "on_each_pair's_order": {"agree": 3, "disagree": 0}, "mean_difference": 4.66, "mean_absolute_difference_as_percent_of_the_mean_size": 30.7, "mean_absolute_difference_in_changes_between_members_as_percent_of_their_mean_size": 74.1}, "HSE06 against r²SCAN+rVV10": {"on_each_member's_sign": {"agree": 3, "disagree": 0}, "on_each_pair's_order": {"agree": 3, "disagree": 0}, "mean_difference": 0.253, "mean_absolute_difference_as_percent_of_the_mean_size": 1.7, "mean_absolute_difference_in_changes_between_members_as_percent_of_their_mean_size": 6.1}}}, {"quantity": "the wurtzite phase's thickness coupling kt², in %", "methods_and_checks": ["DFT, for one domain at 0 K, from structures that the learned potential PET-MAD proposed. Each functional has its own relaxations. Against measurements, the coupling of stress-free cells in r²SCAN+rVV10 had errors of −4 to +94% (7 values) in AlN and its alloys."], "members": [{"member": "Si", "r²SCAN+rVV10": 22.0, "r²SCAN": 20.8, "PBEsol": 25.1, "LDA": 26.5, "HSE06": 22.8}, {"member": "Ti", "r²SCAN+rVV10": 24.8, "r²SCAN": 23.1, "PBEsol": 29.7, "LDA": 32.3, "HSE06": 25.3}, {"member": "Hf", "r²SCAN+rVV10": 25.8, "r²SCAN": 24.1, "PBEsol": 30.9, "LDA": 33.0, "HSE06": 26.6}], "agreement": {"margin": 0.15, "all methods": {"on_each_member's_sign": {"agree": 3, "disagree": 0}, "on_each_pair's_order": {"agree": 3, "disagree": 0}}, "r²SCAN against r²SCAN+rVV10": {"on_each_member's_sign": {"agree": 3, "disagree": 0}, "on_each_pair's_order": {"agree": 3, "disagree": 0}, "mean_difference": -1.53, "mean_absolute_difference_as_percent_of_the_mean_size": 6.3, "mean_absolute_difference_in_changes_between_members_as_percent_of_their_mean_size": 13.2}, "PBEsol against r²SCAN+rVV10": {"on_each_member's_sign": {"agree": 3, "disagree": 0}, "on_each_pair's_order": {"agree": 3, "disagree": 0}, "mean_difference": 4.37, "mean_absolute_difference_as_percent_of_the_mean_size": 18.0, "mean_absolute_difference_in_changes_between_members_as_percent_of_their_mean_size": 52.6}, "LDA against r²SCAN+rVV10": {"on_each_member's_sign": {"agree": 3, "disagree": 0}, "on_each_pair's_order": {"agree": 3, "disagree": 0}, "mean_difference": 6.4, "mean_absolute_difference_as_percent_of_the_mean_size": 26.4, "mean_absolute_difference_in_changes_between_members_as_percent_of_their_mean_size": 78.9}, "HSE06 against r²SCAN+rVV10": {"on_each_member's_sign": {"agree": 3, "disagree": 0}, "on_each_pair's_order": {"agree": 3, "disagree": 0}, "mean_difference": 0.7, "mean_absolute_difference_as_percent_of_the_mean_size": 2.9, "mean_absolute_difference_in_changes_between_members_as_percent_of_their_mean_size": 7.9}}}, {"quantity": "the wurtzite phase's C33, in GPa", "methods_and_checks": ["DFT, for one domain at 0 K, from structures that the learned potential PET-MAD proposed. Each functional has its own relaxations. Against measurements, the stiffness of stress-free cells in r²SCAN+rVV10 had errors of −16 to +14% (19 values) in AlN and its alloys."], "members": [{"member": "Si", "r²SCAN+rVV10": 212.0, "r²SCAN": 214.0, "PBEsol": 188.0, "LDA": 194.0, "HSE06": 210.0}, {"member": "Ti", "r²SCAN+rVV10": 185.0, "r²SCAN": 188.0, "PBEsol": 158.0, "LDA": 158.0, "HSE06": 184.0}, {"member": "Hf", "r²SCAN+rVV10": 182.0, "r²SCAN": 185.0, "PBEsol": 157.0, "LDA": 160.0, "HSE06": 180.0}], "agreement": {"margin": 1.5, "all methods": {"on_each_member's_sign": {"agree": 3, "disagree": 0}, "on_each_pair's_order": {"agree": 2, "disagree": 1}}, "r²SCAN against r²SCAN+rVV10": {"on_each_member's_sign": {"agree": 3, "disagree": 0}, "on_each_pair's_order": {"agree": 3, "disagree": 0}, "mean_difference": 2.67, "mean_absolute_difference_as_percent_of_the_mean_size": 1.4, "mean_absolute_difference_in_changes_between_members_as_percent_of_their_mean_size": 3.3}, "PBEsol against r²SCAN+rVV10": {"on_each_member's_sign": {"agree": 3, "disagree": 0}, "on_each_pair's_order": {"agree": 2, "disagree": 0, "too_close_to_tell": 1}, "mean_difference": -25.3, "mean_absolute_difference_as_percent_of_the_mean_size": 13.1, "mean_absolute_difference_in_changes_between_members_as_percent_of_their_mean_size": 10.0}, "LDA against r²SCAN+rVV10": {"on_each_member's_sign": {"agree": 3, "disagree": 0}, "on_each_pair's_order": {"agree": 2, "disagree": 1}, "mean_difference": -22.3, "mean_absolute_difference_as_percent_of_the_mean_size": 11.6, "mean_absolute_difference_in_changes_between_members_as_percent_of_their_mean_size": 30.0}, "HSE06 against r²SCAN+rVV10": {"on_each_member's_sign": {"agree": 3, "disagree": 0}, "on_each_pair's_order": {"agree": 3, "disagree": 0}, "mean_difference": -1.67, "mean_absolute_difference_as_percent_of_the_mean_size": 0.9, "mean_absolute_difference_in_changes_between_members_as_percent_of_their_mean_size": 3.3}}}]}